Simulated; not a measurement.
{"formula": "Sn4AsSe3", "space_group": "I4/mmm", "property": "electric field gradients and quadrupole couplings", "method": {"name": "r²SCAN+rVV10", "program": "dft", "known_error": "In our tests on 74 crystals, 83 quadrupole couplings of various elements lay typically 10% from the measured ones, and within 25% four times in five, though small ones can be far off."}, "notes": ["The gradients are for atoms at rest. Vzz is the tensor's principal value of largest size. A coupling is the size of eQVzz/h, for the isotope's tabulated quadrupole moment Q (Stone, IAEA, INDC(NDS)-0833, 2021). A site's number counts its element's sites in the structure's order.", "Spin–orbit coupling is left out, which can move the gradients at and beside Sn. In our tests it moved some heavy elements' by next to nothing, and Bi's in Bi₂Se₃ by over half."], "caution": "Some of these results are doubtful; see the notes after them.", "structure": {"cell": {"a": 5.886, "c": 11.925}, "sites": [["Sn", "4c", 0, 0.5, 0], ["Sn", "4e", 0, 0, 0.2415], ["As", "2a", 0, 0, 0], ["Se", "2b", 0, 0, 0.5], ["Se", "4d", 0, 0.5, 0.25]], "relaxed_in": "r²SCAN+rVV10", "starting_structure": "a calculated one from the Alexandria database"}, "values": {"sites": {"Sn1": {"Vzz_1e21_V_per_m2": -13.1, "asymmetry": 0.24}, "Sn2": {"Vzz_1e21_V_per_m2": -6.32, "asymmetry": 0.0}, "As": {"Vzz_1e21_V_per_m2": -4.51, "asymmetry": 0.0, "Vzz_axis": "along c (towards a neighbouring Sn)", "isotope": "75As", "quadrupole_coupling_size_MHz": 33.9, "highest_NQR_line_MHz": 16.9}, "Se1": {"Vzz_1e21_V_per_m2": -3.7, "asymmetry": 0.0}, "Se2": {"Vzz_1e21_V_per_m2": -0.83, "asymmetry": 0.0}}}, "ground_state": {"method": "r²SCAN+rVV10", "program": "dft", "energy_above_hull_meV_per_atom": 57, "magnetic_order": "none"}, "notes_on_the_results": {"notes": ["At As, a coarser mesh of k-points changes the gradient by 8%.", "By Löwdin's projections, As's p orbital along the axis of Vzz holds 1.24 electrons, and the two across it 1.19 each on average. These counts move charge from anions to cations, so they compare only between sites with like neighbours, and to about 0.03 electron. In our tests an imbalance of under 0.2 electron followed the gradient poorly.", "At Sn1, Sn2, Se1 and Se2, a coarser mesh of k-points may change the gradient by up to a quarter, or by 0.04 × 10²¹ V/m² where it is small."]}, "run_times": {"this_property": ["r²SCAN+rVV10 single point with electric field gradients, 2 runs (8 atoms): 9 s (972 k-points) and 15 s (2,025 k-points) on 16 vCPUs (AMD EPYC).", "r²SCAN+rVV10 single point (8 atoms, 432 k-points): 29 s on 4 vCPUs (AMD EPYC).", "Together these used 8.3 vCPU-minutes."]}}